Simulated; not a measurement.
{"formula": "MgPd6As4", "space_group": "P-6m2", "property": "electric field gradients and quadrupole couplings", "method": {"name": "r²SCAN", "program": "dft", "known_error": "In our tests on 74 crystals, 83 quadrupole couplings of various elements lay typically 10% from the measured ones, and within 25% four times in five, though small ones can be far off."}, "notes": ["The gradients are for atoms at rest. Vzz is the tensor's principal value of largest size. A coupling is the size of eQVzz/h, for the isotope's tabulated quadrupole moment Q (Stone, IAEA, INDC(NDS)-0833, 2021). A site's number counts its element's sites in the structure's order."], "caution": "Some of these results are doubtful; see the notes after them.", "structure": {"cell": {"a": 7.515, "c": 3.72}, "sites": [["Mg", "1a", 0, 0, 0], ["Pd", "3j", 0.5369, 0.4631, 0], ["Pd", "3k", 0.1925, 0.8075, 0.5], ["As", "1c", "1/3", "2/3", 0], ["As", "3k", 0.8191, 0.1809, 0.5]], "relaxed_in": "r²SCAN", "starting_structure": "a calculated one from the Alexandria database"}, "values": {"sites": {"Mg": {"Vzz_1e21_V_per_m2": -0.22, "asymmetry": 0.0, "isotope": "25Mg", "quadrupole_coupling_size_MHz": 1.08, "highest_NQR_line_MHz": 0.323}, "Pd1": {"Vzz_1e21_V_per_m2": null}, "Pd2": {"Vzz_1e21_V_per_m2": null}, "As1": {"Vzz_1e21_V_per_m2": -3.96, "asymmetry": 0.0, "Vzz_axis": "along c", "isotope": "75As", "quadrupole_coupling_size_MHz": 29.8, "highest_NQR_line_MHz": 14.9}, "As2": {"Vzz_1e21_V_per_m2": -2.94, "asymmetry": 0.47, "Vzz_axis": "at right angles to c", "isotope": "75As", "quadrupole_coupling_size_MHz": 22.1, "highest_NQR_line_MHz": 11.5}}}, "ground_state": {"method": "r²SCAN", "program": "dft", "energy_above_hull_meV_per_atom": 53, "magnetic_order": "none"}, "notes_on_the_results": {"notes": ["In 10²¹ V/m², Vzz comes out as +2.72 (asymmetry 0.25) at Pd1 and +0.23 (asymmetry 0.15) at Pd2. That isn't given as a value, since it's what is left of large parts that cancel, on which our codes have disagreed.", "By Löwdin's projections, As1's p orbital along the axis of Vzz holds 1.25 electrons, and the two across it 1.21 each on average; As2's p orbital along the axis of Vzz holds 1.22 electrons, and the two across it 1.24 each on average. These counts move charge from anions to cations, so they compare only between sites with like neighbours, and to about 0.03 electron. In our tests an imbalance of under 0.2 electron followed the gradient poorly.", "At Mg, a coarser mesh of k-points may change the gradient by up to a quarter, or by 0.04 × 10²¹ V/m² where it is small."]}, "run_times": {"this_property": ["r²SCAN single point with electric field gradients (11 atoms, 1,377 k-points): 13 s on 16 vCPUs (AMD EPYC).", "r²SCAN single point with electric field gradients (11 atoms, 637 k-points): 41 s on 4 vCPUs (Intel Xeon).", "r²SCAN single point (11 atoms, 637 k-points): 59 s on 4 vCPUs (Intel Xeon).", "Together these used 10 vCPU-minutes."]}}